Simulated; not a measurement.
{"formula": "Pb3AlF9·H2O", "space_group": "P-1", "property": "infrared spectrum", "method": {"name": "r²SCAN, from the harmonic vibrations at Γ and the Born charges", "program": "dft", "known_error": "In our tests of r²SCAN on 200 measured infrared and Raman lines of 41 crystals, half of the frequencies were within 1.6% and nine in ten within 7%, soft ones worst, but no intensity was compared with a measurement."}, "notes": ["By symmetry, the optical modes are 48Ag, seen in Raman spectra alone; and 45Au, seen in infrared spectra alone.", "Only a few kinds of bond are examined in naming a mode's motion, so it may also stretch others.", "The lines are at their harmonic, transverse frequencies. Stability away from Γ wasn't calculated. Intensities are areas, averaged over directions and for a mole of the formula as it's written. A relative one has the largest as 100, and is null where symmetry forbids the line. Only the main shares of the kinetic energy are given.", "Harmonic stretches of bonds to H lie several per cent above the real ones.", "The values leave out spin–orbit coupling.", "The remaining notes are on the crystal's structure and ground state.", "The gap of a halide in r²SCAN is typically 25 to 35% too narrow, by our tests.", "With spin–orbit coupling a gap in r²SCAN is usually too narrow, so it needn't be nearer the real one than the gap without."], "caution": "Some of these results are doubtful; see the notes after them.", "values": {"infrared_active_lines": 45, "strongest_line_cm-1": 3494, "its_intensity_km_per_mol": 1245, "total_intensity_km_per_mol": 7591, "highest_polar_longitudinal_frequency_cm-1": 3510, "lines": [{"frequency_cm-1": 39, "symmetry": "Au", "relative_intensity": 8, "raman_active": false, "kinetic_energy": "Pb 82%"}, {"frequency_cm-1": 39, "symmetry": "Ag", "relative_intensity": null, "raman_active": true, "kinetic_energy": "Pb 91%"}, {"frequency_cm-1": 43, "symmetry": "Ag", "relative_intensity": null, "raman_active": true, "kinetic_energy": "Pb 59%, F 33%"}, {"frequency_cm-1": 44, "symmetry": "Au", "relative_intensity": 3, "raman_active": false, "kinetic_energy": "Pb 78%, F 16%"}, {"frequency_cm-1": 52, "symmetry": "Ag", "relative_intensity": null, "raman_active": true, "kinetic_energy": "Pb 90%"}, {"frequency_cm-1": 56, "symmetry": "Au", "relative_intensity": 0, "raman_active": false, "kinetic_energy": "Pb 89%"}, {"frequency_cm-1": 57, "symmetry": "Ag", "relative_intensity": null, "raman_active": true, "kinetic_energy": "Pb 74%, F 23%"}, {"frequency_cm-1": 63, "symmetry": "Ag", "relative_intensity": null, "raman_active": true, "kinetic_energy": "Pb 49%, F 46%"}, {"frequency_cm-1": 64, "symmetry": "Ag", "relative_intensity": null, "raman_active": true, "kinetic_energy": "Pb 86%"}, {"frequency_cm-1": 66, "symmetry": "Au", "relative_intensity": 6, "raman_active": false, "kinetic_energy": "Pb 67%, F 31%"}, {"frequency_cm-1": 67, "symmetry": "Au", "relative_intensity": 0, "raman_active": false, "kinetic_energy": "F 65%, Pb 33%"}, {"frequency_cm-1": 68, "symmetry": "Ag", "relative_intensity": null, "raman_active": true, "kinetic_energy": "Pb 74%, F 25%"}, {"frequency_cm-1": 71, "symmetry": "Au", "relative_intensity": 12, "raman_active": false, "kinetic_energy": "F 60%, Pb 31%"}, {"frequency_cm-1": 73, "symmetry": "Ag", "relative_intensity": null, "raman_active": true, "kinetic_energy": "F 53%, Pb 44%"}, {"frequency_cm-1": 78, "symmetry": "Ag", "relative_intensity": null, "raman_active": true, "kinetic_energy": "Pb 67%, F 30%"}, {"frequency_cm-1": 84, "symmetry": "Au", "relative_intensity": 8, "raman_active": false, "kinetic_energy": "Pb 79%, F 20%"}, {"frequency_cm-1": 90, "symmetry": "Au", "relative_intensity": 19, "raman_active": false, "kinetic_energy": "F 63%, Pb 27%"}, {"frequency_cm-1": 104, "symmetry": "Ag", "relative_intensity": null, "raman_active": true, "kinetic_energy": "F 63%, Pb 30%"}, {"frequency_cm-1": 106, "symmetry": "Au", "relative_intensity": 19, "raman_active": false, "kinetic_energy": "F 66%, Pb 30%"}, {"frequency_cm-1": 106, "symmetry": "Ag", "relative_intensity": null, "raman_active": true, "kinetic_energy": "Pb 68%, F 24%"}, {"frequency_cm-1": 109, "symmetry": "Au", "relative_intensity": 39, "raman_active": false, "kinetic_energy": "F 54%, Pb 42%"}, {"frequency_cm-1": 110, "symmetry": "Ag", "relative_intensity": null, "raman_active": true, "kinetic_energy": "Pb 47%, F 45%"}, {"frequency_cm-1": 113, "symmetry": "Au", "relative_intensity": 9, "raman_active": false, "kinetic_energy": "Pb 76%, F 23%"}, {"frequency_cm-1": 116, "symmetry": "Ag", "relative_intensity": null, "raman_active": true, "kinetic_energy": "Pb 53%, F 41%"}, {"frequency_cm-1": 117, "symmetry": "Ag", "relative_intensity": null, "raman_active": true, "kinetic_energy": "F 55%, Pb 34%"}, {"frequency_cm-1": 127, "symmetry": "Au", "relative_intensity": 7, "raman_active": false, "kinetic_energy": "F 83%"}, {"frequency_cm-1": 137, "symmetry": "Au", "relative_intensity": 5, "raman_active": false, "kinetic_energy": "F 85%"}, {"frequency_cm-1": 149, "symmetry": "Ag", "relative_intensity": null, "raman_active": true, "kinetic_energy": "F 85%"}, {"frequency_cm-1": 158, "symmetry": "Ag", "relative_intensity": null, "raman_active": true, "kinetic_energy": "F 96%"}, {"frequency_cm-1": 159, "symmetry": "Au", "relative_intensity": 18, "raman_active": false, "kinetic_energy": "F 91%"}, {"frequency_cm-1": 164, "symmetry": "Au", "relative_intensity": 2, "raman_active": false, "kinetic_energy": "F 97%"}, {"frequency_cm-1": 167, "symmetry": "Ag", "relative_intensity": null, "raman_active": true, "kinetic_energy": "F 98%"}, {"frequency_cm-1": 173, "symmetry": "Ag", "relative_intensity": null, "raman_active": true, "kinetic_energy": "F 90%"}, {"frequency_cm-1": 178, "symmetry": "Au", "relative_intensity": 11, "raman_active": false, "kinetic_energy": "F 83%"}, {"frequency_cm-1": 182, "symmetry": "Ag", "relative_intensity": null, "raman_active": true, "kinetic_energy": "O 49%, F 46%"}, {"frequency_cm-1": 190, "symmetry": "Au", "relative_intensity": 2, "raman_active": false, "kinetic_energy": "F 88%"}, {"frequency_cm-1": 191, "symmetry": "Au", "relative_intensity": 3, "raman_active": false, "kinetic_energy": "F 64%, O 31%"}, {"frequency_cm-1": 194, "symmetry": "Ag", "relative_intensity": null, "raman_active": true, "kinetic_energy": "F 74%, O 21%"}, {"frequency_cm-1": 200, "symmetry": "Au", "relative_intensity": 2, "raman_active": false, "kinetic_energy": "F 94%"}, {"frequency_cm-1": 202, "symmetry": "Ag", "relative_intensity": null, "raman_active": true, "kinetic_energy": "F 71%, O 26%"}, {"frequency_cm-1": 203, "symmetry": "Au", "relative_intensity": 2, "raman_active": false, "kinetic_energy": "F 79%, O 17%"}, {"frequency_cm-1": 209, "symmetry": "Ag", "relative_intensity": null, "raman_active": true, "kinetic_energy": "F 89%"}, {"frequency_cm-1": 209, "symmetry": "Au", "relative_intensity": 2, "raman_active": false, "kinetic_energy": "F 75%, O 20%"}, {"frequency_cm-1": 210, "symmetry": "Ag", "relative_intensity": null, "raman_active": true, "kinetic_energy": "F 73%, O 24%"}, {"frequency_cm-1": 219, "symmetry": "Au", "relative_intensity": 2, "raman_active": false, "kinetic_energy": "F 84%"}, {"frequency_cm-1": 232, "symmetry": "Ag", "relative_intensity": null, "raman_active": true, "kinetic_energy": "F 89%"}, {"frequency_cm-1": 234, "symmetry": "Au", "relative_intensity": 3, "raman_active": false, "kinetic_energy": "F 68%, O 27%"}, {"frequency_cm-1": 239, "symmetry": "Ag", "relative_intensity": null, "raman_active": true, "kinetic_energy": "F 95%"}, {"frequency_cm-1": 240, "symmetry": "Ag", "relative_intensity": null, "raman_active": true, "kinetic_energy": "F 71%, O 24%"}, {"frequency_cm-1": 247, "symmetry": "Au", "relative_intensity": 5, "raman_active": false, "kinetic_energy": "F 61%, O 32%"}, {"frequency_cm-1": 265, "symmetry": "Au", "relative_intensity": 0, "raman_active": false, "kinetic_energy": "F 67%, O 27%"}, {"frequency_cm-1": 266, "symmetry": "Ag", "relative_intensity": null, "raman_active": true, "kinetic_energy": "F 66%, O 29%"}, {"frequency_cm-1": 273, "symmetry": "Ag", "relative_intensity": null, "raman_active": true, "kinetic_energy": "F 96%"}, {"frequency_cm-1": 279, "symmetry": "Ag", "relative_intensity": null, "raman_active": true, "kinetic_energy": "F 80%"}, {"frequency_cm-1": 292, "symmetry": "Ag", "relative_intensity": null, "raman_active": true, "kinetic_energy": "F 88%"}, {"frequency_cm-1": 295, "symmetry": "Au", "relative_intensity": 4, "raman_active": false, "kinetic_energy": "F 95%"}, {"frequency_cm-1": 303, "symmetry": "Ag", "relative_intensity": null, "raman_active": true, "kinetic_energy": "F 83%"}, {"frequency_cm-1": 306, "symmetry": "Au", "relative_intensity": 5, "raman_active": false, "kinetic_energy": "F 82%"}, {"frequency_cm-1": 321, "symmetry": "Au", "relative_intensity": 2, "raman_active": false, "kinetic_energy": "F 91%"}, {"frequency_cm-1": 323, "symmetry": "Ag", "relative_intensity": null, "raman_active": true, "kinetic_energy": "F 93%"}, {"frequency_cm-1": 328, "symmetry": "Au", "relative_intensity": 16, "raman_active": false, "kinetic_energy": "F 81%"}, {"frequency_cm-1": 336, "symmetry": "Ag", "relative_intensity": null, "raman_active": true, "kinetic_energy": "F 92%"}, {"frequency_cm-1": 342, "symmetry": "Au", "relative_intensity": 1, "raman_active": false, "kinetic_energy": "F 95%"}, {"frequency_cm-1": 370, "symmetry": "Au", "relative_intensity": 3, "raman_active": false, "kinetic_energy": "F 79%, Al 18%"}, {"frequency_cm-1": 371, "symmetry": "Ag", "relative_intensity": null, "raman_active": true, "kinetic_energy": "F 84%"}, {"frequency_cm-1": 375, "symmetry": "Ag", "relative_intensity": null, "raman_active": true, "kinetic_energy": "F 80%, Al 18%"}, {"frequency_cm-1": 377, "symmetry": "Au", "relative_intensity": 4, "raman_active": false, "kinetic_energy": "F 85%"}, {"frequency_cm-1": 384, "symmetry": "Ag", "relative_intensity": null, "raman_active": true, "kinetic_energy": "F 93%"}, {"frequency_cm-1": 385, "symmetry": "Au", "relative_intensity": 2, "raman_active": false, "kinetic_energy": "F 88%"}, {"frequency_cm-1": 389, "symmetry": "Au", "relative_intensity": 7, "raman_active": false, "kinetic_energy": "F 84%"}, {"frequency_cm-1": 394, "symmetry": "Ag", "relative_intensity": null, "raman_active": true, "kinetic_energy": "F 92%"}, {"frequency_cm-1": 400, "symmetry": "Ag", "relative_intensity": null, "raman_active": true, "kinetic_energy": "F 88%"}, {"frequency_cm-1": 412, "symmetry": "Au", "relative_intensity": 2, "raman_active": false, "kinetic_energy": "F 94%"}, {"frequency_cm-1": 534, "symmetry": "Au", "relative_intensity": 5, "raman_active": false, "kinetic_energy": "F 88%", "motion": "stretches Al–F"}, {"frequency_cm-1": 538, "symmetry": "Ag", "relative_intensity": null, "raman_active": true, "kinetic_energy": "F 87%", "motion": "stretches Al–F"}, {"frequency_cm-1": 543, "symmetry": "Ag", "relative_intensity": null, "raman_active": true, "kinetic_energy": "Al 57%, F 41%", "motion": "stretches Al–F"}, {"frequency_cm-1": 544, "symmetry": "Au", "relative_intensity": 48, "raman_active": false, "kinetic_energy": "Al 61%, F 39%", "motion": "stretches Al–F"}, {"frequency_cm-1": 560, "symmetry": "Au", "relative_intensity": 50, "raman_active": false, "kinetic_energy": "Al 52%, F 46%", "motion": "stretches Al–F"}, {"frequency_cm-1": 560, "symmetry": "Ag", "relative_intensity": null, "raman_active": true, "kinetic_energy": "Al 55%, F 44%", "motion": "stretches Al–F"}, {"frequency_cm-1": 586, "symmetry": "Au", "relative_intensity": 43, "raman_active": false, "kinetic_energy": "Al 53%, F 45%", "motion": "stretches Al–F"}, {"frequency_cm-1": 607, "symmetry": "Ag", "relative_intensity": null, "raman_active": true, "kinetic_energy": "Al 53%, F 39%", "motion": "stretches Al–F"}, {"frequency_cm-1": 639, "symmetry": "Ag", "relative_intensity": null, "raman_active": true, "kinetic_energy": "H 86%", "motion": "turns H₂O groups"}, {"frequency_cm-1": 642, "symmetry": "Au", "relative_intensity": 7, "raman_active": false, "kinetic_energy": "H 90%", "motion": "turns H₂O groups"}, {"frequency_cm-1": 706, "symmetry": "Ag", "relative_intensity": null, "raman_active": true, "kinetic_energy": "H 90%", "motion": "turns H₂O groups"}, {"frequency_cm-1": 711, "symmetry": "Au", "relative_intensity": 4, "raman_active": false, "kinetic_energy": "H 91%", "motion": "turns H₂O groups"}, {"frequency_cm-1": 768, "symmetry": "Au", "relative_intensity": 19, "raman_active": false, "kinetic_energy": "H 94%", "motion": "turns H₂O groups"}, {"frequency_cm-1": 814, "symmetry": "Ag", "relative_intensity": null, "raman_active": true, "kinetic_energy": "H 95%", "motion": "turns H₂O groups"}, {"frequency_cm-1": 1656, "symmetry": "Ag", "relative_intensity": null, "raman_active": true, "kinetic_energy": "H 94%", "motion": "bends H₂O groups"}, {"frequency_cm-1": 1656, "symmetry": "Au", "relative_intensity": 9, "raman_active": false, "kinetic_energy": "H 94%", "motion": "bends H₂O groups"}, {"frequency_cm-1": 3429, "symmetry": "Ag", "relative_intensity": null, "raman_active": true, "kinetic_energy": "H 95%", "motion": "stretches O–H"}, {"frequency_cm-1": 3438, "symmetry": "Au", "relative_intensity": 95, "raman_active": false, "kinetic_energy": "H 95%", "motion": "stretches O–H"}, {"frequency_cm-1": 3494, "symmetry": "Au", "relative_intensity": 100, "raman_active": false, "kinetic_energy": "H 93%", "motion": "stretches O–H"}, {"frequency_cm-1": 3499, "symmetry": "Ag", "relative_intensity": null, "raman_active": true, "kinetic_energy": "H 93%", "motion": "stretches O–H"}]}, "structure": {"cell": {"a": 5.645, "b": 5.87, "c": 12.663, "alpha": 99.12, "beta": 93.82, "gamma": 90.72}, "sites": [["Pb", "2i", 0.1884, 0.3775, 0.1343], ["Pb", "2i", 0.2301, 0.989, 0.3834], ["Pb", "2i", 0.2533, 0.5557, 0.6192], ["Al", "2i", 0.3011, 0.1218, 0.8074], ["O", "2i", 0.1605, 0.7207, 0.0174], ["H", "2i", 0.1, 0.8395, 0.0717], ["H", "2i", 0.3287, 0.7603, 0.0144], ["F", "2i", -0.0036, 0.2595, 0.51], ["F", "2i", 0.0256, 0.9842, 0.8336], ["F", "2i", 0.1292, 0.3775, 0.7919], ["F", "2i", 0.1617, 0.369, 0.3278], ["F", "2i", 0.231, 0.0185, 0.664], ["F", "2i", 0.3687, 0.2184, 0.9474], ["F", "2i", 0.4422, 0.7234, 0.2283], ["F", "2i", 0.4654, 0.8616, 0.8076], ["F", "2i", 0.4956, 0.2506, 0.5033]], "relaxed_in": "r²SCAN", "starting_structure": "a measured one from the Crystallography Open Database"}, "ground_state": {"method": "r²SCAN", "program": "dft", "energy_above_hull_meV_per_atom": 0, "magnetic_order": "none"}, "notes_on_the_results": {"notes": ["The second strongest line, at 3438 cm⁻¹, is 95% as strong as the strongest, so a small error could make them change places.", "The Born charges, as means over directions and each element's atoms, are 3.17 for Pb, 3.21 for Al, −1.26 for O, 0.59 for H and −1.40 for F. A line's dipole needn't follow from the mean Born charges, since their principal values run from −1.60 to −1.02 for O, from 0.28 to 1.16 for H and from −1.97 to −0.74 for F."]}, "run_times": {"this_property": ["r²SCAN DFPT Γ-point phonons, permittivity and Born charges with their ground state (32 atoms, 24 k-points, further k-points of its own for the field's response): 93 s on 16 vCPUs (Intel Xeon)."]}}